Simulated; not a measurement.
{"formula": "RbZnIBr2", "space_group": "P2_1/m", "property": "orbital make-up of the electronic states", "method": {"name": "r²SCAN+rVV10, with Löwdin's projections of the states", "program": "our DFT code", "known_error": "In our tests on 61 crystals, our DFT code and VASP agreed within 0.05 eV on a centre and 1 point on a share nine times in ten, but another choice of orbitals often changes a share by 10 to 60% of itself, and typically moves a centre by 0.1 eV, or by 0.3 for an early metal's d and 0.7 for a metal's p."}, "notes": ["Our DFT code projects the states on free atoms' orbitals, made orthogonal by Löwdin's method, and our own script averages over energy, so counts and shares are approximate.", "A shell's centre is the mean energy of the middle 80% of its filled states, over all its element's atoms, and its marks are the means around their 10% and 90% points. Its count includes its share of the bonds, so a formally empty shell has one too.", "In our tests against measurement (in arXiv:1505.05245 and arXiv:2007.11150), r²SCAN put the d states of Zn and Cd 1.6 to 3.2 eV too high.", "Energies are from the valence-band top, and states are counted down to −17 eV. A shell may have gaps between its marks, so its centre is a mean and needn't be a level. Weight in a distant band can pull a mark far out, and the centre too.", "The shares of the highest filled and the lowest empty state are means over any states that are degenerate with them. Those within 0.3 eV can differ, since a flatter band nearby can outweigh that state.", "These states are calculated without spin–orbit coupling, which would split Br 4p, I 5p and Rb 4p.", "The remaining notes are on the crystal's structure and ground state.", "The gap of a halide in r²SCAN+rVV10 is typically 25 to 35% too narrow, by our tests.", "With spin–orbit coupling a gap in r²SCAN+rVV10 is usually too narrow, so it needn't be nearer the real one than the gap without."], "caution": "Some of these results are doubtful; see the notes after them.", "structure": {"cell": {"a": 7.85, "b": 6.133, "c": 7.783, "beta": 102.48}, "sites": [["Rb", "2e", 0.1939, 0.25, 0.3002], ["Zn", "2e", 0.4256, 0.25, 0.8434], ["I", "2e", 0.0933, 0.25, 0.7674], ["Br", "2e", 0.5749, 0.25, 0.1422], ["Br", "2e", 0.5953, 0.25, 0.6308]], "relaxed_in": "r²SCAN+rVV10", "starting_structure": "a calculated one from the Alexandria database"}, "values": {"filled_shells": {"Rb 4p": {"electrons_per_atom": 6.0, "centre_eV": -9.34, "lower_mark_eV": -9.4, "upper_mark_eV": -9.3}, "Zn 3d": {"electrons_per_atom": 10.0, "centre_eV": -5.54, "lower_mark_eV": -5.6, "upper_mark_eV": -5.2}, "I 5p": {"electrons_per_atom": 5.6, "centre_eV": -0.77, "lower_mark_eV": -2.4, "upper_mark_eV": -0.1}, "Br 4p": {"electrons_per_atom": 5.7, "centre_eV": -1.3, "lower_mark_eV": -3.3, "upper_mark_eV": -0.2}}, "shares_within_0.3_eV_of_the_valence_band_top_percent": {"Br 4p": 52, "I 5p": 45, "Zn 3d": 1, "the rest": 1}, "shares_within_0.3_eV_of_the_conduction_band_bottom_percent": {"Br 4p": 12, "I 5p": 8, "the rest": 80}, "shares_of_the_highest_filled_state_percent": {"Br 4p": 75, "I 5p": 20, "Zn 3d": 3, "the rest": 2}, "shares_of_the_lowest_empty_state_percent": {"Br 4p": 9, "I 5p": 7, "the rest": 84}}, "ground_state": {"method": "r²SCAN+rVV10", "program": "our DFT code", "energy_above_hull_meV_per_atom": 43, "magnetic_order": "none"}, "repeats": [{"of": "the analysis of the shells", "report": ["Our own script projected VASP's r²SCAN+rVV10 states of our DFT code's structure on free atoms' orbitals, made orthogonal by Löwdin's method, so counts and shares are approximate.", "Filled states per atom, of the shells that this analysis covers, with their centre, and in brackets their mean energies around the 10% and the 90% mark: Rb 4p, 6.0 electrons at −9.34 eV (−9.39 to −9.29); Zn 3d, 10.0 electrons at −5.55 eV (−5.65 to −5.23); I 5p, 5.6 electrons at −0.76 eV (−2.41 to −0.14); Br 4p, 5.7 electrons at −1.30 eV (−3.27 to −0.22).", "Energies are from the valence-band top, and states are counted down to −17 eV. A shell may have gaps between its marks, and a little weight in a distant band can pull either one far out.", "The highest energy at which Rb 4p holds most of the states is −9.25 eV, and the next band begins 3.55 eV above that."]}, {"of": "the analysis of the band edges", "report": ["Our own script projected VASP's r²SCAN+rVV10 states of our DFT code's structure on free atoms' orbitals, made orthogonal by Löwdin's method, so counts and shares are approximate.", "States within 0.3 eV of the valence-band top: 51% Br 4p, 46% I 5p and 1% Zn 3d. The highest filled state itself is 75% Br 4p, 20% I 5p and 3% Zn 3d.", "States within 0.3 eV of the conduction-band bottom: 12% Br 4p, 8% I 5p and 80% in other orbitals. The lowest empty state itself is 9% Br 4p, 7% I 5p and 84% in other orbitals.", "The analysis covers only Zn 3d, I 5p and Br 4p, so any other shell, such as the s of Rb and Zn, counts among the other orbitals, however large its part."]}], "notes_on_the_results": {"notes": ["The highest energy at which Rb 4p holds most of the states is −9.26 eV, and the next band begins 3.60 eV above that.", "The rest of the states lies in shells that aren't named, such as most elements' outer s, or in no orbital, as between the atoms. At the conduction-band bottom it is so large that the named shells are a poor description. Most metals' empty p shells aren't projected on, so their neighbours' counts and shares take in part of that weight."]}, "run_times": {"this_property": ["Our DFT code, r²SCAN+rVV10 single point with density of states (10 atoms, 4×4×4 k-mesh, 576-point k-mesh for the density of states): 34 s on 16 vCPUs (Intel Xeon)."]}}